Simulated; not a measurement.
{"formula": "CsNa2MnO4", "space_group": "I-42m", "property": "altermagnetism and spin splitting", "method": {"name": "r²SCAN+U (U = 1.7 eV on Mn)", "program": "dft", "known_error": "Its classing of a given order agreed with a second analysis for all 137 antiferromagnets in our tests, so it is as sure as the calculated order and structure."}, "notes": ["These values belong to the calculated collinear order, which may well not be the real one, and another order would have others.", "In the calculated order, spins are opposed in half of the Mn–Mn pairs at 5.65 Å and in all at 5.86 Å. The real crystal's pattern can be another.", "The remaining notes are on the crystal's structure and ground state.", "In our tests on oxides, the gap in r²SCAN with a U missed measured ones by 0.5 eV on average, and was about as often too wide as too narrow.", "r²SCAN+U can choose the wrong magnetic order, or give one to a crystal that really has none."], "values": {"is_altermagnet": false, "largest_spin_moment_within_a_sphere_μB": 1.57}, "structure": {"cell": {"a": 5.861, "c": 7.684}, "sites": [["Cs", "2a", 0, 0, 0], ["Na", "4d", 0, 0.5, 0.25], ["Mn", "2b", 0, 0, 0.5], ["O", "8i", 0.1662, 0.1662, 0.3708]], "relaxed_in": "r²SCAN+U (U = 1.7 eV on Mn)", "starting_structure": "a calculated one, made by putting other elements into a structure from the Materials Project or the Crystallography Open Database and relaxing it with the learned potential PET-OMat"}, "ground_state": {"method": "r²SCAN+U", "program": "dft", "energy_above_hull_meV_per_atom": 30, "magnetic_order": "antiferromagnetic"}, "notes_on_the_results": {"notes": ["It isn't an altermagnet, since a translation takes one spin's atoms to the other's, which makes the two spins' bands the same at every k-point. None of the orders that were searched is one."]}}